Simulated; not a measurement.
{"formula": "Sc4AsTeSe2", "space_group": "P2/m", "property": "optical response and colour of a metal", "method": {"name": "r²SCAN", "program": "dft", "known_error": "In our tests on 21 metals, its reflectance near 633 nm missed the measured one by 4 percentage points in the median, but by 19 to 28 in copper, TiN and AuAl₂, and in an earlier test by 38 in VN."}, "notes": ["The spectrum is that of independent particles, without local fields or spin–orbit coupling. The free electrons' damping isn't calculated, but taken as 0.1 eV. The transitions between bands are smeared by 0.1 eV, and their lifetimes, which would smooth peaks and dips, are left out.", "A reflectance is a flat surface's at normal incidence, and the colour is that of its mirror reflection in daylight. They and ε are means over polarisations. The film is free-standing and has that mean ε, and the sunlight is AM1.5G. The sphere is far smaller than the wavelength, and a value for a range is a mean over photon energy. The dip is the lowest clear local minimum from 390 to 750 nm, and its place is only rough.", "The lowest plasmon is taken as the first energy at which ε₁ rises through zero with an ε₂ under 2, or under 5 if that zero is sharp. The strongest peak of energy loss can lie far higher. Over 8 eV ε₁ often grazes zero, so the plasmon can be many eV wide, and another zero could have counted. Its energy hasn't been tested against measurement."], "structure": {"cell": {"a": 6.794, "b": 3.931, "c": 6.895, "beta": 109.39}, "sites": [["Sc", "2m", 0.2639, 0, 0.7809], ["Sc", "2n", 0.2467, 0.5, 0.227], ["As", "1a", 0, 0, 0], ["Te", "1f", 0, 0.5, 0.5], ["Se", "1e", 0.5, 0.5, 0], ["Se", "1g", 0.5, 0, 0.5]], "relaxed_in": "r²SCAN", "starting_structure": "a calculated one from the Alexandria database"}, "values": {"unscreened_plasma_energy_of_free_electrons_eV": 3.6, "least_unscreened_plasma_energy_over_polarisations_eV": 2.81, "polarisation_of_plasmon_and_onset": "in the direction in which the crystal conducts best", "lowest_plasmon_eV": 17.75, "interband_onset_eV": null, "reflectance_percent": {"450 nm": 26, "550 nm": 24, "633 nm": 24, "650 nm": 25}, "permittivity_at_633_nm": {"ε1": 1.9, "ε2": 4.9}, "dip_in_reflectance": {"wavelength_nm": 580, "reflectance_percent": 23}, "interband_ε2": {"0.5 eV": 24, "0.75 eV": 7.1, "1 eV": 11, "1.25 eV": 13, "1.5 eV": 7.6, "2 eV": 4.6, "3 eV": 6.0, "5 eV": 8.7}, "colour_CIELAB": {"L*": 56, "a*": 1, "b*": -4, "C*": 4}, "sunlight_absorbed_by_an_opaque_piece_percent": 56, "daylight_through_a_10_nm_film_percent": 60, "width_of_hyperbolic_range_eV": 0.25, "absorption_of_a_small_sphere_in_water_um2_per_um3": {"400 to 700 nm": 16, "700 to 1350 nm": 16}, "mean_interband_ε2_from_800_to_2500_nm": 11}, "ground_state": {"method": "r²SCAN", "program": "dft", "energy_above_hull_meV_per_atom": 53, "magnetic_order": "none"}, "notes_on_the_results": {"notes": ["The free electrons' plasma energy is 3.60 eV (3.9 at 3° from a, 3.9 along b and 2.8 nearly perpendicular to the ab plane). The plasmon is given for light polarised in the direction in which the crystal conducts best. That polarisation's ε₁ first rises through zero at 1.77 eV, but with an ε₂ of 3.8 that is too damped to count as a plasmon. With such a loss a zero counts only if its width is under a fifth of its energy, and this one's width is 0.63 eV. The lowest zero that is sharp, or has little loss, is the plasmon at 17.75 eV.", "Up to 8 eV, the mean ε₂ of the transitions between bands has local peaks of 15 at 1.2 eV and 9.4 at 4.6 eV. For light polarised in the direction in which the crystal conducts best, the ε₂ of the transitions between bands is already over 1 at 0.3 eV, the lowest energy that is looked at, so no onset is given. A clear window, in which it stays under 1 just above the plasmon, is looked for only where the plasmon lies under 5 eV.", "At 633 nm, by axis, ε is 1.3 + 6.4i nearly perpendicular to the ab plane, 2.0 + 3.9i at 10° from a and 2.3 + 4.3i along b. Depending on the polarisation, the reflectance runs from 20 to 31%, a contrast of 11 points.", "Between 0.5 and 5 eV, a small sphere of it in water absorbs with its most prominent peak at 1.56 eV, where its cross-section for each volume is 28 μm² per μm³ and ε is −2.9 + 4.5i for the polarisation that absorbs most. By 5 eV that cross-section has risen further, to 43. The sphere's plasmon needs ε₁ near −3.5 and a small ε₂.", "From 0.74 eV to 0.99 eV the crystal is hyperbolic: ε₁ is negative for one polarisation and positive for another, and in both larger in size than ε₂. The loss matters least at 0.84 eV, where ε is −26 + 7.5i along b and 15 + 8.4i perpendicular to the ab plane. Its lower end is set by the positive ε₁, and just beyond it ε is 6.3 + 6.8i perpendicular to the ab plane. Its upper end is set by the positive ε₁, and just beyond it ε is 22 + 22i perpendicular to the ab plane."]}, "run_times": {"this_property": ["r²SCAN single point with independent-particle optics (8 atoms, 336 k-points, 84-point k-mesh for the optics, 125 bands, k·p interpolation between the k-points): 83 s on 4 vCPUs (AMD EPYC)."]}}